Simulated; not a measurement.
{"fragment": "I", "formula": "I", "covered_by": "(EtCp)*, 3 in the cell, or 1.9 a nm²", "abbreviations": {"EtCp": "ethylcyclopentadienyl, C7H9"}, "face": "Ru(0001)", "about": "Part of a network of reactions for the thermal atomic layer deposition of Ru on itself. The slab was cut from the crystal at rev-vdW-DF2's lattice (a = 2.711, c = 4.276 Å), and is 6.4 Å thick, with its lowest 50% of atoms held. In rev-vdW-DF2's tests of this slab with Cl, CO and an adatom, a finer k-mesh than the energies' moved an energy of adsorption by up to 0.01 eV (0.5%), a wider cell (where the site was the same) by 0.01 eV (0.6%), and more held layers by 0.07 eV (3.3%), where the percentages are of those energies' mean size.", "method": "Plane-wave PAW DFT in our DFT code. rev-vdW-DF2 made the structures and vibrations, from starts that learned potentials proposed, and r²SCAN+rVV10, optB88-vdW and RPBE are single points on those structures. optB88-vdW is close kin to rev-vdW-DF2, so their agreement shows little. RPBE has no dispersion, so it binds large fragments too weakly, to the slab and to each other. A star marks what is adsorbed. Energies are electronic, with no zero-point energy unless they say so. PET-MAD ran with D3 dispersion. The slab is Ru100, with its lowest 50 atoms held, in a cell of 1.59 nm² by 25 Å, with a dipole correction. Its k-mesh is 2×2 shifted for structures and 3×3 shifted for energies, which are extrapolated from a Gaussian smearing of 0.2 eV. Each energy had a search for lower electronic states. rev-vdW-DF2's also tested for a magnet, and the other methods have spin only where it found one. In a bond or a structure the slab's atoms are marked (s) and the layer's (l), and z is from the slab's highest atom under the layer alone. Atoms count as bonded within 1.22 times the sum of their covalent radii plus 0.1 Å, and hollows of different stacking aren't told apart. Wavenumbers are with the slab held still, so by the reduced mass the stretch of a bond to one of its atoms is too low, by up to about half where that atom is much the lighter. The layer is held still too, so the stretch of a heavy atom's bond to one of its light atoms can be several times too low. The layer's copies are spectators, and whatever the equation names is added to them. Every structure has that same count, which stay whole on the slab but are arranged anew, and its energy is taken against the layer alone, as its own search arranged it, which needn't be the lowest way. What is added can squeeze the spectators into the rest of a small cell, which can cost more than on a wide face at this coverage. Only a metal atom that is added, bare or in a complex, may bond to spectators, and not if one of its ligands is their like. Any other bond to one counts as another species, and so as another step. Whether such a layer would form, or last at a process's temperature, isn't tested here.", "the_layer_alone_in_rev-vdW-DF2": {"copies_by_their_bonds": {"C to 1 Ru (×4); C to 2 Ru": 2, "C to 1 Ru (×5)": 1}}, "known_errors": ["Against 9 binding energies of H, O and small molecules on Ru, Rh and Ir, derived from measurements, the mean absolute error was 0.33 eV (29% of the mean size) in rev-vdW-DF2, 0.49 (43%) in r²SCAN+rVV10, 0.33 (29%) in optB88-vdW and 0.29 (25%) in RPBE. In rev-vdW-DF2, all of them were too strong. RPBE's error is mostly that of NH₃ and two alkanes, which it binds too weakly or not at all. In rev-vdW-DF2, 7 differences between them of over 0.2 eV (0.61 on average) were 25% off, and 100% had the right sign. So rev-vdW-DF2 missed our pass mark (0.2 eV and 25%, with differences under 50% off and 85% right in sign). Trends between faces are barely tested. No measured case had a halogen, a precursor or a large ligand, or was on Mo or a compound.", "That check is of clean faces. Among spectators only two values were checked, water's binding among O on Ru and CO's barrier to burning among O on Rh (with 0.44 of a layer, against the measured 0.5), and the mean absolute error was 0.18 eV (20% of the mean size) in rev-vdW-DF2, 0.33 (37%) in r²SCAN+rVV10, 0.18 (21%) in optB88-vdW and 0.27 (30%) in RPBE. These are too few for a pass.", "A lower arrangement may exist. A fragment that is no step's reactant has seldom had such a start.", "Of 161 random states and tops on covered faces, a search twice as long from another seed found one lower by over 0.1 eV for 29 (18%), by 1.12 eV at most, and only a higher one for 25. It found one for 1 of the 2 that had none.", "In 14 random cases with no spin in the narrower cells, VASP's r²SCAN+rVV10 gave the saddles' heights over their two ends within 0.008 eV of this program's on average (1.0% of their mean size), and 0.04 eV at worst."], "search": "The learned potential PET-MAD relaxed 73 starts, and then 32 changes to the lowest. Another learned potential relaxed the lowest again. DFT relaxed 4 of the proposed structures.", "reaction": "I(g) → I*", "its_energy_eV": {"covered": {"rev-vdW-DF2": -3.56, "r²SCAN+rVV10": -3.79, "optB88-vdW": -3.52, "RPBE": -2.42, "range": "1.37 eV, 41% of their mean size (0.27 eV without RPBE)", "signs": "agree"}, "clean": {"rev-vdW-DF2": -3.7, "r²SCAN+rVV10": -3.9, "optB88-vdW": -3.61, "RPBE": -2.98}}, "rise_from_the_clean_face_eV": {"rev-vdW-DF2": 0.14, "r²SCAN+rVV10": 0.12, "optB88-vdW": 0.09, "RPBE": 0.56, "range": "0.47 eV, 207% of their mean size (0.05 eV without RPBE)", "signs": "agree"}, "in_rev-vdW-DF2": {"bonded": "I to 3 Ru", "bonded_on_the_clean_face": "I to 3 Ru", "bonds_to_the_slab_Å": {"I1–Ru(s)": [2.77, 2.77, 2.77]}, "bader_charge_e": -0.25, "work_function_eV": {"the_layer_alone": 3.76, "with_it": 3.7}, "wavenumbers_cm-1": "63 64 117", "to_the_nearest_spectators_Å": ["I1–H(l) 3.15", "I1–H(l) 3.15", "I1–H(l) 3.15"], "structure_Å": "I1 0.00 0.00 2.16; Ru(s) -0.02 -1.57 -0.13; Ru(s) -1.35 0.80 -0.13; Ru(s) 1.37 0.77 -0.13; H(l) 1.34 -2.83 2.50; H(l) 1.81 2.56 2.50; H(l) -3.12 0.28 2.50"}, "notes": ["Some of the clean face's values are from a cell of another width."], "run_times": ["a search for a fragment's layers with the learned potential PET-MAD (244 atoms): 4,527 s on 16 vCPUs (AMD EPYC).", "anneals by molecular dynamics, and relaxations with a learned potential, and not DFT (148 atoms): 138 s on one shared H100.", "relaxations with a learned potential, and not DFT, 2 runs (148 to 149 atoms): 2 s each on one shared H100.", "rev-vdW-DF2 relaxation of a slab in our DFT code, 8 runs (148 to 149 atoms): 525 to 1,462 s each on 16 vCPUs (AMD EPYC, Intel Xeon).", "rev-vdW-DF2 single point on a slab in our DFT code, with a search for lower electronic states, 4 runs (148 to 149 atoms): 71 to 1,565 s each on 16 vCPUs (AMD EPYC, Intel Xeon).", "a search for a fragment's poses with the learned potential PET-MAD (101 atoms): 86 s on 16 vCPUs (Intel Xeon).", "a search for a fragment's poses among spectators with the learned potential PET-MAD (149 atoms): 381 s on 16 vCPUs (Intel Xeon).", "r²SCAN+rVV10 single point on a slab in our DFT code, with a search for lower electronic states, 2 runs (148 to 149 atoms): 371 to 501 s each on 16 vCPUs (AMD EPYC, Intel Xeon).", "optB88-vdW single point on a slab in our DFT code, with a search for lower electronic states, 2 runs (148 to 149 atoms): 160 to 234 s each on 16 vCPUs (AMD EPYC, Intel Xeon).", "RPBE single point on a slab in our DFT code, with a search for lower electronic states, 2 runs (148 to 149 atoms): 80 to 97 s each on 16 vCPUs (AMD EPYC).", "rev-vdW-DF2 force constants of an adsorbate by finite differences in our DFT code (149 atoms): 283 s on 16 vCPUs (Intel Xeon)."]}